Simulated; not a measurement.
{"formula": "Rb2PbBr4", "space_group": "Pbam", "property": "band gap under pressure", "method": {"name": "r²SCAN+rVV10, from cells of slightly less and more volume with the shape and atoms relaxed, at 0 K", "program": "dft", "known_error": "In our tests of r²SCAN on nine mostly stiff crystals without moments, the gap's dE/d ln V was on average 1.0 eV from the measured one and its dE/dP 7 meV per GPa, though a soft crystal's error per GPa can be many times that."}, "notes": ["The slopes leave out spin–orbit coupling, which can change them.", "The remaining notes are on the crystal's structure and ground state.", "Without spin–orbit coupling, the gap in r²SCAN+rVV10 of a halide of Tl or Pb is typically about 10% too narrow.", "With spin–orbit coupling a gap in r²SCAN+rVV10 is usually too narrow, so it needn't be nearer the real one than the gap without."], "caution": "Some of these results are doubtful; see the notes after them.", "values": {"gap_slope_with_pressure_meV_per_GPa": -63.7, "gap_slope_with_log_volume_eV": 1.06, "least_direct_gap_slope_with_log_volume_eV": 0.28, "hydrostatic_bulk_modulus_GPa": 16.7}, "structure": {"cell": {"a": 8.509, "b": 13.34, "c": 4.679}, "sites": [["Rb", "4g", 0.0846, 0.3201, 0], ["Pb", "2b", 0, 0, 0.5], ["Br", "4g", 0.2224, 0.0537, 0], ["Br", "4h", 0.1355, 0.7939, 0.5]], "relaxed_in": "r²SCAN+rVV10", "starting_structure": "a calculated one from the Alexandria database"}, "ground_state": {"method": "r²SCAN+rVV10", "program": "dft", "energy_above_hull_meV_per_atom": 11, "band_gap_eV": 3.16, "band_gap_with_spin_orbit_eV": 2.68, "magnetic_order": "none"}, "notes_on_the_results": {"notes": ["With 2% less and more volume (steps of 0.02 in ln V), and the shape and atoms relaxed, the pressure changes by +0.35 and −0.31 GPa, which is a bulk modulus of 16.7 GPa. Each 1% of volume changes a by 0.22%, b by 0.56% and c by 0.22%.", "The r²SCAN+rVV10 gap changes by −22 meV when squeezed and by +20 meV when stretched, so dE/d ln V is 1.06 eV and dE/dP is −63.7 meV per GPa.", "The least direct gap changes by −6 meV when squeezed and by +5 meV when stretched, so its dE/d ln V is 0.28 eV and its dE/dP is −17.0 meV per GPa.", "A slope of under 1 eV in the volume is within the method's error, so even its sign is unsure."]}, "run_times": {"this_property": ["r²SCAN+rVV10 relaxation in a fixed cell, 6 runs (14 atoms, 72 k-points): from 6 s to 16 s (both of those: 1 step) on 16 vCPUs, summing to 58 s.", "r²SCAN+rVV10 single point with band energies, 3 runs (14 atoms, 24 k-points): from 5 s (bands at 28 k-points) to 10 s (bands at 25 k-points) on 16 vCPUs, summing to 22 s.", "Together these used 21 vCPU-minutes."]}}